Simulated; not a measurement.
{"material": "amorphous SiO₂/largely crystalline HfO₂ with an oxide layer of 75% B and 25% Sm", "family": "dipole layers between amorphous silica and largely crystalline hafnia", "design": {"dopant": "Sm", "codopant": "B", "share": 75}, "added_cations_1e14_per_cm2": {"B": 5.44, "Sm": 1.81}, "method": "Learned potentials made this structure. NEP89 quenched the two films, and PET-MAD relaxed them, and then, with every mass set to 25 u, melted the middle of the stack at 5000 K, held it at 3200 K for 4.5 ps, cooled it to 1400 K in 9 ps and then to 100 K, and relaxed it. r²SCAN in our DFT code at 500 eV (PAW, Γ point, dipole correction) then relaxed it for up to 12 steps, towards 0.12 eV/Å. Atoms tagged 0 stayed where the potentials put them, and those tagged 2 moved as one body. The undoped stacks' and crystalline oxides' values were calculated beforehand in our DFT code, with the same PAW files. A threshold shift is the vacuum step of a blank, which is the same stack with a layer of HfO₂, less this stack's. The learned potential is poor for open 4f shells, so it melted Y in place of Sm, and only the DFT relaxation tells the two apart. There Sm is trivalent, with its 4f electrons held in the core, so their levels are left out of the gap.", "check_against_measurements": "This method missed its check: for six elements, differences between mean shifts were 0.32 V off, where 0.25 was allowed and predicting no change gives 0.44. That supports a large change's direction, and not its size. The other quantities are unchecked. No measured shift was compared for B. No measured shift was compared for Sm.", "limits": "There is no silicon channel, gate metal or fixed charge, and the layer was put at the interface by hand. The potentials have no explicit long-range electrostatics. PET-MAD's energies favour large dipoles more than r²SCAN's do, so it probably exaggerates differences between layers. The slab's free faces can set its gap. The melt's height is fixed by an assumed volume for each oxide, which the added thickness mostly repeats.", "note": "This is one small glass. Its step scatters from glass to glass by 0.6 to 1.2 V, depending on the layer, so only the mean of many is a prediction. A state's shares are as our DFT code divides it among the atoms, and another division would give other shares.", "caution": "Some of these results are doubtful; see the notes after them.", "zero_of_the_shifts": "The blank only adds HfO₂ to HfO₂, which should shift nothing, yet its vacuum step lies 0.26 ± 0.05 V from that of the stack with no layer, for an unknown cause. So the zero of these shifts is unsure by about that much, and those from the blank were mostly more negative than the measured ones. This layer's mean shift is negative from the blank and positive from the stack with no layer, so the calculation doesn't show which way it moves a threshold.", "threshold_shift_of_all_cells_V": {"mean": -0.208, "standard_error": 0.078, "cells": 127, "mean_from_the_stack_with_no_layer": 0.052}, "r2SCAN": {"vacuum_step_hafnia_less_silica_eV": -1.785, "slab_gap_eV": 4.161, "highest_filled_state_shares": {"Si": 0.03, "O": 0.94, "Hf": 0.0, "B": 0.0, "Sm": 0.02}, "lowest_empty_state_shares": {"Si": 0.0, "O": 0.4, "Hf": 0.6, "B": 0.0, "Sm": 0.0}, "threshold_shift_V": -0.19, "largest_force_left_eV_per_angstrom": 0.102, "dopants": {"B": {"effective_coordination_number": 2.94, "oxygen_bond_angstrom": 1.366, "share_of_its_oxygens_on_Si": 0.28, "share_of_its_oxygens_on_Hf": 0.67}, "Sm": {"effective_coordination_number": 4.98, "oxygen_bond_angstrom": 2.289, "share_of_its_oxygens_on_Si": 0.67, "share_of_its_oxygens_on_Hf": 0.33}}, "Si_O_Si_bridges": 43, "oxygens_on_one_Si": 10, "O_O_bonds": 0}, "structure_from_the_learned_potentials": {"cell_angstrom": [10.5, 10.5, 29.0], "elements": "Si Si O O O Si O Si Si O O Si O O Si O O O O O O Si O O Si Si Si Si O O O Si O O O O Si O Si O O O O O Si O O O Si O O Si O Si O O Si O O O Si O Si O O O O O Si O Si O O O O Hf O Hf O Hf O O Hf O Hf Hf O O Hf O O O Hf O Hf O Hf O O O Hf O Hf O Hf Hf O Hf O O O O O O O O O O O O Hf O O O O Hf Hf O O Hf O O O Hf Hf Hf O Hf O O Hf O O O B O B B O O O O Sm O O B O Sm B O B O O O", "tags": "01101100010001111011011010111101100111011111110010010011101000001100010021211111222212222112121221111122111221211121212122121212122221222111221111111111111111111111", "positions_angstrom": [[5.265, 9.789, 6.329], [7.558, 5.754, 9.384], [7.144, 6.746, 17.144], [4.364, 3.748, 6.734], [8.622, 5.195, 10.473], [8.194, 5.884, 13.18], [2.082, 4.79, 7.385], [4.171, 7.804, 8.342], [0.012, 1.104, 7.056], [3.799, 10.406, 12.329], [4.382, 6.175, 8.062], [0.307, 8.926, 6.064], [2.952, 1.602, 7.539], [9.524, 1.875, 12.832], [8.535, 8.589, 11.352], [5.747, 4.788, 16.011], [6.93, 5.063, 12.601], [5.263, 8.869, 7.707], [0.155, 3.699, 11.449], [9.298, 9.788, 12.112], [6.665, 4.502, 8.855], [3.805, 8.847, 12.832], [1.808, 2.934, 9.26], [0.81, 10.486, 6.168], [10.25, 0.394, 12.85], [8.231, 9.89, 6.301], [6.546, 6.162, 15.729], [5.744, 7.959, 10.829], [2.795, 4.978, 12.614], [1.143, 0.502, 12.026], [0.596, 0.721, 8.554], [6.411, 3.523, 12.619], [9.455, 4.838, 13.298], [3.448, 6.298, 5.693], [4.139, 8.991, 5.403], [6.99, 9.01, 11.012], [2.664, 0.804, 11.616], [6.51, 2.937, 11.1], [2.056, 1.378, 8.872], [2.431, 8.197, 12.416], [9.237, 8.257, 9.921], [0.08, 10.487, 14.36], [6.497, 6.666, 10.213], [4.825, 3.682, 13.026], [10.236, 4.911, 10.406], [2.934, 2.377, 11.885], [1.498, 8.148, 5.274], [10.365, 4.466, 8.861], [10.162, 3.357, 12.959], [6.758, 9.815, 5.643], [2.825, 8.132, 7.484], [5.726, 3.504, 9.761], [8.307, 6.558, 8.154], [2.994, 7.885, 5.876], [4.402, 8.139, 9.899], [2.814, 0.558, 10.012], [3.621, 3.823, 11.866], [8.932, 0.849, 6.693], [8.589, 7.257, 12.375], [9.318, 9.075, 5.375], [3.603, 5.219, 6.954], [0.397, 2.699, 6.946], [4.455, 2.186, 7.341], [5.073, 0.924, 6.504], [4.37, 4.16, 10.45], [0.571, 6.195, 10.777], [5.297, 2.321, 8.74], [10.45, 8.149, 7.483], [1.056, 3.74, 8.054], [5.077, 7.951, 12.297], [9.045, 8.014, 8.312], [8.076, 9.159, 7.734], [2.04, 5.762, 23.667], [0.413, 10.112, 17.788], [9.036, 5.762, 23.663], [10.22, 9.311, 15.901], [7.391, 3.992, 18.157], [3.959, 5.802, 19.569], [2.37, 3.657, 15.85], [7.378, 0.6, 19.562], [9.029, 2.952, 23.723], [2.035, 0.511, 23.673], [0.287, 1.803, 23.301], [0.291, 0.55, 21.717], [9.141, 3.003, 17.536], [9.042, 9.641, 22.203], [9.041, 0.513, 23.675], [0.286, 3.276, 21.914], [3.788, 7.052, 23.299], [5.272, 8.705, 16.444], [3.578, 7.445, 18.501], [5.537, 8.201, 23.726], [7.256, 5.481, 19.571], [5.533, 0.511, 23.659], [2.012, 8.775, 18.31], [7.296, 0.544, 21.717], [2.039, 4.389, 22.196], [9.004, 4.655, 20.2], [0.173, 4.422, 18.033], [2.073, 4.782, 19.878], [5.488, 3.196, 17.602], [5.588, 9.912, 20.062], [9.033, 4.387, 22.197], [7.274, 5.798, 21.717], [0.14, 5.735, 19.571], [3.793, 0.935, 19.482], [8.341, 3.074, 15.712], [5.531, 4.391, 22.2], [2.04, 2.954, 23.724], [7.145, 9.654, 18.038], [2.038, 8.204, 23.725], [7.786, 6.238, 14.708], [6.086, 2.272, 15.954], [5.267, 6.923, 14.964], [7.292, 8.522, 21.914], [9.044, 9.971, 20.106], [5.533, 5.759, 23.678], [7.942, 1.205, 17.589], [3.776, 0.542, 21.712], [1.843, 1.954, 19.395], [5.539, 9.633, 22.196], [5.53, 2.952, 23.724], [8.772, 6.69, 18.8], [3.789, 8.518, 21.906], [5.805, 6.963, 19.509], [3.783, 1.802, 23.293], [2.106, 3.439, 18.001], [3.785, 3.266, 21.898], [5.482, 4.493, 20.055], [7.287, 7.051, 23.301], [0.291, 8.522, 21.904], [0.292, 5.799, 21.712], [7.28, 3.272, 21.904], [0.22, 0.59, 19.604], [0.291, 7.055, 23.295], [2.039, 9.64, 22.198], [3.792, 5.795, 21.715], [5.341, 8.627, 18.406], [0.961, 7.432, 19.224], [8.338, 10.042, 15.933], [7.283, 1.805, 23.295], [9.043, 8.202, 23.727], [5.736, 1.842, 19.227], [9.336, 2.005, 19.343], [4.852, 8.242, 15.279], [7.063, 2.661, 13.784], [7.782, 10.444, 17.056], [1.161, 3.093, 15.469], [3.853, 4.636, 17.918], [3.721, 2.149, 17.803], [9.352, 7.697, 16.751], [3.757, 9.967, 18.199], [3.8, 4.988, 14.745], [1.675, 8.339, 16.345], [2.283, 6.452, 14.936], [8.479, 7.118, 17.519], [4.061, 8.93, 14.438], [1.202, 6.588, 12.74], [1.473, 7.463, 15.297], [0.517, 2.486, 16.533], [7.158, 2.661, 15.178], [2.008, 9.939, 20.066], [0.752, 3.258, 14.173], [0.347, 7.737, 14.565]]}, "structure_after_r2SCAN": {"cell_angstrom": [10.5, 10.5, 29.0], "elements": "Si Si O O O Si O Si Si O O Si O O Si O O O O O O Si O O Si Si Si Si O O O Si O O O O Si O Si O O O O O Si O O O Si O O Si O Si O O Si O O O Si O Si O O O O O Si O Si O O O O Hf O Hf O Hf O O Hf O Hf Hf O O Hf O O O Hf O Hf O Hf O O O Hf O Hf O Hf Hf O Hf O O O O O O O O O O O O Hf O O O O Hf Hf O O Hf O O O Hf Hf Hf O Hf O O Hf O O O B O B B O O O O Sm O O B O Sm B O B O O O", "tags": "01101100010001111011011010111101100111011111110010010011101000001100010021211111222212222112121221111122111221211121212122121212122221222111221111111111111111111111", "positions_angstrom": [[5.265, 9.789, 6.329], [7.543, 5.767, 9.383], [7.191, 6.945, 17.125], [4.364, 3.748, 6.734], [8.622, 5.236, 10.473], [8.168, 5.975, 13.161], [2.082, 4.79, 7.385], [4.171, 7.804, 8.342], [0.012, 1.104, 7.056], [3.805, 10.49, 12.32], [4.382, 6.175, 8.062], [0.307, 8.926, 6.064], [2.952, 1.602, 7.539], [9.523, 1.998, 12.714], [8.518, 8.665, 11.32], [5.818, 4.962, 16.023], [6.889, 5.144, 12.622], [5.263, 8.869, 7.707], [0.23, 3.901, 11.483], [9.267, 9.884, 12.071], [6.665, 4.502, 8.855], [3.8, 8.934, 12.816], [1.801, 2.931, 9.262], [0.81, 10.486, 6.168], [10.227, 0.506, 12.777], [8.231, 9.89, 6.301], [6.584, 6.341, 15.72], [5.733, 7.988, 10.82], [2.817, 5.05, 12.564], [1.131, 0.562, 11.973], [0.596, 0.721, 8.554], [6.409, 3.584, 12.607], [9.408, 4.918, 13.299], [3.448, 6.298, 5.693], [4.139, 8.991, 5.403], [6.967, 9.053, 10.979], [2.66, 0.86, 11.593], [6.532, 2.987, 11.097], [2.056, 1.378, 8.872], [2.425, 8.293, 12.397], [9.226, 8.308, 9.909], [0.052, 10.657, 14.3], [6.487, 6.687, 10.213], [4.821, 3.706, 12.991], [10.242, 5.015, 10.359], [2.904, 2.436, 11.863], [1.498, 8.148, 5.274], [10.365, 4.466, 8.861], [10.159, 3.469, 12.939], [6.758, 9.815, 5.643], [2.825, 8.132, 7.484], [5.728, 3.509, 9.753], [8.307, 6.558, 8.154], [2.994, 7.885, 5.876], [4.388, 8.15, 9.898], [2.835, 0.571, 10.003], [3.62, 3.865, 11.837], [8.932, 0.849, 6.693], [8.591, 7.329, 12.341], [9.318, 9.075, 5.375], [3.603, 5.219, 6.954], [0.397, 2.699, 6.946], [4.455, 2.186, 7.341], [5.073, 0.924, 6.504], [4.371, 4.176, 10.42], [0.57, 6.33, 10.604], [5.297, 2.321, 8.74], [10.45, 8.149, 7.483], [1.056, 3.74, 8.054], [5.068, 8.02, 12.294], [9.045, 8.014, 8.312], [8.076, 9.159, 7.734], [2.042, 5.962, 23.609], [0.424, 10.281, 17.739], [9.038, 5.962, 23.606], [10.227, 9.488, 15.853], [7.4, 4.181, 18.136], [3.955, 6.001, 19.491], [2.312, 3.765, 15.854], [7.4, 0.789, 19.513], [9.031, 3.152, 23.665], [2.037, 0.711, 23.615], [0.289, 2.003, 23.243], [0.293, 0.75, 21.66], [9.13, 3.181, 17.504], [9.045, 9.841, 22.146], [9.043, 0.713, 23.617], [0.288, 3.476, 21.857], [3.79, 7.252, 23.241], [5.353, 8.96, 16.379], [3.612, 7.633, 18.397], [5.54, 8.402, 23.668], [7.266, 5.684, 19.522], [5.536, 0.711, 23.602], [2.033, 8.953, 18.231], [7.298, 0.744, 21.659], [2.041, 4.589, 22.138], [9.007, 4.839, 20.146], [0.178, 4.605, 17.985], [2.083, 4.954, 19.83], [5.496, 3.391, 17.6], [5.583, 10.095, 20.011], [9.035, 4.587, 22.14], [7.276, 5.998, 21.659], [0.144, 5.919, 19.514], [3.806, 1.101, 19.439], [8.32, 3.245, 15.688], [5.533, 4.591, 22.142], [2.042, 3.154, 23.666], [7.178, 9.828, 18.011], [2.04, 8.404, 23.667], [7.804, 6.402, 14.68], [6.059, 2.446, 15.948], [5.298, 7.102, 14.99], [7.294, 8.722, 21.856], [9.052, 10.147, 20.06], [5.535, 5.96, 23.62], [7.951, 1.382, 17.532], [3.778, 0.742, 21.654], [1.841, 2.121, 19.368], [5.541, 9.833, 22.138], [5.533, 3.152, 23.666], [8.801, 6.908, 18.796], [3.791, 8.718, 21.849], [5.8, 7.153, 19.449], [3.785, 2.002, 23.235], [2.102, 3.611, 17.99], [3.787, 3.466, 21.841], [5.476, 4.694, 19.982], [7.289, 7.251, 23.243], [0.293, 8.722, 21.846], [0.294, 5.999, 21.654], [7.283, 3.472, 21.847], [0.229, 0.756, 19.546], [0.293, 7.255, 23.237], [2.042, 9.84, 22.14], [3.794, 5.995, 21.658], [5.358, 8.825, 18.342], [1.036, 7.581, 19.166], [8.343, 10.196, 15.892], [7.286, 2.005, 23.237], [9.045, 8.402, 23.669], [5.752, 2.021, 19.203], [9.328, 2.164, 19.306], [4.889, 8.426, 15.258], [7.064, 2.73, 13.776], [7.8, 10.613, 17.017], [1.112, 3.191, 15.471], [3.843, 4.835, 17.839], [3.731, 2.346, 17.806], [9.409, 7.868, 16.732], [3.767, 10.158, 18.134], [3.81, 5.086, 14.749], [1.711, 8.535, 16.273], [2.256, 6.588, 14.934], [8.521, 7.317, 17.504], [4.041, 9.049, 14.421], [1.135, 6.643, 12.672], [1.474, 7.635, 15.25], [0.468, 2.587, 16.532], [7.141, 2.798, 15.171], [2.015, 10.105, 20.007], [0.715, 3.346, 14.171], [0.34, 7.913, 14.53]]}, "notes_on_the_results": {"known_limit": "Where our DFT code holds a lanthanide's 4f shell in the core, it uses pslibrary's PAW files with an added f projector. That projector was set by agreement with VASP, so a repeat in VASP isn't wholly independent. "}, "run_times": ["melt and quench of 2 cells with the learned potential PET-MAD, 64 runs (164 atoms): 2,184 to 7,458 s each on 4 vCPUs (AMD EPYC, Intel Xeon).", "r²SCAN relaxation in our DFT code, 128 runs (164 atoms): 127 to 865 s each on 16 vCPUs (AMD EPYC, Intel Xeon).", "HSE06 single point in our DFT code, 4 runs (164 atoms): 640 to 742 s each on 16 vCPUs (AMD EPYC, Intel Xeon)."]}